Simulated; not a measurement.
{"formula": "Mg", "space_group": "P6_3/mmc", "property": "the optical frequencies, with the atoms that move in each", "method": {"name": "lattice dynamics at Γ, starting from the crystal as relaxed in rVV10", "program": "VASP 6.6.1", "run_in": "rVV10", "as_run": ["VASP calculated the vibrations at Γ from displacements in rVV10, for the relaxed crystal."], "in_general": "The harmonic frequencies at the zone centre of the primitive cell are calculated in the ground state's own method and magnetic order, for a metal or an insulator. They leave out the longitudinal shift, anharmonicity and the rest of the zone, so they can't show that a crystal is stable. Against 15 or more crystals' measurements, r²SCAN's and HSE06's highest frequency was typically 2 or 3% off, more if soft. Our DFT code gives the force constants, or VASP the forces on displaced atoms, from which our own scripts take them. The scripts impose the crystal's symmetry and the acoustic sum rule, and find the modes."}, "notes": ["VASP calculated the vibrations at Γ from displacements in rVV10, for the relaxed crystal."], "structure": {"cell": {"a": 3.166, "c": 5.192}, "sites": [["Mg", "2c", "1/3", "2/3", 0.25]], "relaxed_in": "rVV10", "starting_structure": "a measured one from the Crystallography Open Database"}, "values": {"lowest_optical_vibration_at_Γ_in_cm⁻¹": 125, "highest_vibration_at_Γ_without_the_longitudinal_shift_in_cm⁻¹": 255}, "notes_on_the_results": {"notes": ["Optical vibrations at Γ in cm⁻¹: 125 (×2), 255.", "The root mean square of all the frequencies at Γ, with the three acoustic ones as zero, is 127 cm⁻¹."]}, "run_times": {"this_calculation": ["VASP, rVV10 forces in one displaced cell for Γ phonons, 2 runs (2 atoms, 5,733 k-points): 80 s to 2.9 min each on 16 vCPUs (AMD EPYC)."]}}